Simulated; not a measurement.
{"material": "Na(110) on WB(112) (α-MoB structure)", "family": "metal films on borides", "design": {"metal": "Na(110)", "substrate": "WB(112)"}, "interface": "Na(110) on WB(112) (α-MoB structure)", "metal_structure": "bcc", "model": "A clean film on a clean face, at 0 K. It is strained to a common cell with at least six of its atoms to a layer, and never to a smaller one or a multiple of that, even where the two lattices match, so it usually meets the face at many different sites. The work of adhesion is the work to part them, or twice the metal's surface energy if that is less. The contact angle follows from it by the Young–Dupré equation.", "method": "r²SCAN+rVV10 with PAW at 450 eV, in the DFT code. The learned potential PET-MAD searched for the face's reconstruction and the film's placing, and DFT relaxed the lowest that it found, with the ceramic's lower half held and the film's outer layers rigid. There is no dipole correction. Each material's crystal and surface energy, and an insulator's band edges, were calculated once beforehand, and aren't among this design's timed runs.", "check_against_measurements": {"summary": "The work of adhesion was compared with published wetting, mostly read at second hand (Samsonov 1973, Passerone 2006 and 2007, and others). Nearly all is of liquid drops, whose works were divided by 0.78, the median ratio of the liquids' measured tensions to the calculated surface energies. On 18 pairs, changes were 1.21 J/m² off, against 1.36 for predicting none. All 18 were calculated to wet fully, though 13 were measured at over 90°, perhaps on oxidised faces. Each value is then twice the metal's surface energy, whatever the substrate. With one disputed pair, Cu on TiB₂, the method is no better than predicting no change. The height is unchecked. Those pairs are all on TiB₂, ZrB₂ and HfB₂, so the other borides are unchecked, as are films of Sb, Bi and compounds.", "properties": {"work of adhesion": {"bar": "missed, with an error in a change of 1.21 J/m² where at most 0.45 was allowed, and 55% of signs right where 80% were needed", "least_change_taken_as_resolved": "1.3 J/m²"}}}, "work_of_adhesion_J_per_m2": 0.53, "work_to_part_J_per_m2": 1.38, "work_to_part_before_sides_relax_J_per_m2": 1.47, "work_to_part_by_PET_MAD_J_per_m2": 1.19, "given_back_as_sides_relax_J_per_m2": {"film": 0.05, "ceramic": 0.04}, "contact_angle_degrees": 0, "metal_surface_energy_J_per_m2": 0.26, "ceramic_surface_energy_mean_of_both_faces_J_per_m2": 2.81, "first_layer_above_highest_ceramic_atom_angstrom": 2.3, "first_layer_to_nearest_ceramic_atom": {"Na–B": {"least_angstrom": 2.55, "mean_angstrom": 2.68, "film_atoms": 6, "film_atoms_near_the_least": 5, "near_means_within_angstrom": 0.35}, "Na–W": {"least_angstrom": 3.02, "mean_angstrom": 3.21, "film_atoms": 6, "film_atoms_near_the_least": 5, "near_means_within_angstrom": 0.35}}, "in_the_top_angstrom_of_a_cell_of_the_bare_face": "4 B and 4 W", "area_angstrom2": 77.0, "film_principal_strains": [0.0495, -0.0235], "angle_as_laid_between_film_shortest_in_plane_bond_and_face_shortest_repeat_degrees": 52.8, "k_mesh": [6, 2, 1], "crystals": ["WB is indexed in I41/amd, with a = 3.124 Å, c = 16.869 Å, as DFT relaxed it. It started from the Crystallography Open Database's entry 9008954, which PET-MAD relaxed first."], "structure_relaxed_by_PET_MAD": {"cell_angstrom": [[4.417, 0.0, 0.0], [0.0, 17.438, 0.0], [0.0, 0.0, 29.53]], "elements": ["B", "B", "B", "B", "W", "W", "W", "W", "W", "W", "W", "W", "B", "B", "B", "B", "B", "B", "B", "B", "W", "W", "W", "W", "W", "W", "W", "W", "B", "B", "B", "B", "B", "B", "B", "B", "W", "W", "W", "W", "W", "W", "W", "W", "B", "B", "B", "B", "B", "B", "B", "B", "W", "W", "W", "W", "W", "W", "W", "W", "B", "B", "B", "B", "Na", "Na", "Na", "Na", "Na", "Na", "Na", "Na", "Na", "Na", "Na", "Na", "Na", "Na", "Na", "Na", "Na", "Na", "Na", "Na", "Na", "Na", "Na", "Na"], "positions_angstrom": [[3.302, 6.413, 5.5], [3.302, 15.132, 5.5], [0.013, 2.053, 5.5], [0.013, 10.772, 5.5], [2.204, 2.634, 5.838], [2.204, 11.353, 5.838], [1.11, 6.994, 5.838], [1.11, 15.713, 5.838], [3.298, 0.02, 6.148], [3.298, 8.739, 6.148], [0.016, 4.379, 6.148], [0.016, 13.098, 6.148], [2.252, 5.002, 5.744], [2.252, 13.721, 5.744], [1.062, 0.642, 5.743], [1.062, 9.361, 5.743], [1.091, 5.796, 7.663], [1.091, 14.515, 7.663], [2.222, 1.437, 7.663], [2.222, 10.156, 7.663], [0.025, 2.096, 7.854], [0.025, 10.815, 7.854], [3.288, 6.456, 7.854], [3.288, 15.174, 7.854], [1.104, 8.185, 8.246], [1.104, 16.904, 8.246], [2.209, 3.826, 8.246], [2.209, 12.545, 8.246], [0.0, 4.491, 8.42], [0.0, 13.21, 8.42], [3.313, 0.132, 8.42], [3.313, 8.85, 8.42], [3.303, 5.247, 9.824], [3.296, 13.962, 9.819], [0.01, 0.88, 9.804], [0.016, 9.604, 9.821], [2.226, 1.57, 9.961], [2.23, 10.282, 9.967], [1.092, 5.925, 9.972], [1.082, 14.644, 9.97], [3.297, 7.645, 10.366], [3.286, 16.357, 10.356], [0.023, 3.289, 10.369], [0.022, 12.005, 10.358], [2.214, 3.972, 10.567], [2.213, 12.684, 10.548], [1.104, 8.326, 10.561], [1.098, 17.037, 10.544], [1.066, 4.735, 12.34], [1.048, 13.469, 12.358], [2.242, 0.379, 12.368], [2.256, 9.108, 12.326], [0.028, 1.018, 12.024], [0.033, 9.748, 12.068], [3.297, 5.388, 12.071], [3.272, 14.109, 12.067], [1.098, 7.105, 12.399], [1.067, 15.825, 12.389], [2.235, 2.727, 12.38], [2.233, 11.483, 12.379], [0.024, 3.338, 12.748], [0.018, 12.06, 12.688], [3.298, 7.727, 12.715], [3.291, 16.44, 12.71], [2.061, 9.631, 14.899], [3.93, 6.978, 15.163], [2.614, 15.805, 15.152], [4.781, 12.942, 14.999], [1.739, 21.832, 14.909], [4.305, 18.874, 14.957], [4.369, 9.814, 18.075], [2.028, 6.912, 18.171], [4.529, 15.618, 18.172], [2.295, 12.707, 18.1], [4.26, 21.45, 18.091], [2.161, 18.554, 18.085], [2.19, 9.776, 21.054], [4.398, 6.87, 21.054], [2.19, 15.588, 21.054], [4.398, 12.682, 21.054], [2.19, 21.401, 21.054], [4.398, 18.495, 21.054], [4.398, 9.776, 24.03], [2.19, 6.87, 24.03], [4.398, 15.588, 24.03], [2.19, 12.682, 24.03], [4.398, 21.401, 24.03], [2.19, 18.495, 24.03]]}, "structure_relaxed_by_DFT": {"cell_angstrom": [[4.417, 0.0, 0.0], [0.0, 17.438, 0.0], [0.0, 0.0, 29.53]], "elements": ["B", "B", "B", "B", "W", "W", "W", "W", "W", "W", "W", "W", "B", "B", "B", "B", "B", "B", "B", "B", "W", "W", "W", "W", "W", "W", "W", "W", "B", "B", "B", "B", "B", "B", "B", "B", "W", "W", "W", "W", "W", "W", "W", "W", "B", "B", "B", "B", "B", "B", "B", "B", "W", "W", "W", "W", "W", "W", "W", "W", "B", "B", "B", "B", "Na", "Na", "Na", "Na", "Na", "Na", "Na", "Na", "Na", "Na", "Na", "Na", "Na", "Na", "Na", "Na", "Na", "Na", "Na", "Na", "Na", "Na", "Na", "Na"], "positions_angstrom": [[3.302, 6.413, 5.5], [3.302, 15.132, 5.5], [0.013, 2.053, 5.5], [0.013, 10.772, 5.5], [2.204, 2.634, 5.838], [2.204, 11.353, 5.838], [1.11, 6.994, 5.838], [1.11, 15.713, 5.838], [3.298, 0.02, 6.148], [3.298, 8.739, 6.148], [0.016, 4.379, 6.148], [0.016, 13.098, 6.148], [2.252, 5.002, 5.744], [2.252, 13.721, 5.744], [1.062, 0.642, 5.743], [1.062, 9.361, 5.743], [1.091, 5.796, 7.663], [1.091, 14.515, 7.663], [2.222, 1.437, 7.663], [2.222, 10.156, 7.663], [0.025, 2.096, 7.854], [0.025, 10.815, 7.854], [3.288, 6.456, 7.854], [3.288, 15.174, 7.854], [1.104, 8.185, 8.246], [1.104, 16.904, 8.246], [2.209, 3.826, 8.246], [2.209, 12.545, 8.246], [0.0, 4.491, 8.42], [0.0, 13.21, 8.42], [3.313, 0.132, 8.42], [3.313, 8.85, 8.42], [3.296, 5.253, 9.829], [3.286, 13.972, 9.83], [0.017, 0.888, 9.824], [0.026, 9.608, 9.821], [2.235, 1.57, 9.951], [2.241, 10.28, 9.958], [1.081, 5.924, 9.962], [1.069, 14.642, 9.955], [3.294, 7.647, 10.359], [3.28, 16.359, 10.342], [0.026, 3.288, 10.36], [0.029, 12.007, 10.341], [2.213, 3.951, 10.549], [2.214, 12.665, 10.525], [1.109, 8.309, 10.55], [1.095, 17.01, 10.518], [1.08, 4.702, 12.331], [1.059, 13.457, 12.418], [2.236, 0.38, 12.551], [2.245, 9.072, 12.279], [0.013, 0.982, 12.044], [0.012, 9.734, 12.057], [3.314, 5.366, 12.067], [3.287, 14.081, 12.071], [1.112, 7.095, 12.41], [1.094, 15.83, 12.391], [2.219, 2.707, 12.393], [2.21, 11.487, 12.374], [0.027, 3.317, 12.733], [0.014, 12.037, 12.67], [3.303, 7.699, 12.706], [3.287, 16.41, 12.684], [1.91, 9.557, 14.868], [3.92, 6.965, 15.183], [2.691, 15.814, 15.166], [4.757, 12.921, 15.042], [1.779, 21.923, 14.92], [4.471, 18.953, 15.017], [4.331, 9.856, 18.035], [2.021, 6.955, 18.141], [4.531, 15.665, 18.142], [2.269, 12.751, 18.082], [4.28, 21.499, 18.08], [2.188, 18.595, 18.068], [2.17, 9.794, 20.986], [4.378, 6.888, 20.986], [2.17, 15.607, 20.986], [4.378, 12.701, 20.986], [2.17, 21.42, 20.986], [4.378, 18.513, 20.986], [4.378, 9.794, 23.962], [2.17, 6.888, 23.962], [4.378, 15.607, 23.962], [2.17, 12.701, 23.962], [4.378, 21.42, 23.962], [2.17, 18.513, 23.962]]}, "work_of_adhesion_is_capped": "The calculated work to part is larger than the metal's own work of cohesion, so the work of adhesion is the latter. The work to part is the interface's, and a margin of under about 0.1 J/m² doesn't settle which would break first.", "run_times": ["search of a film's placings with PET-MAD (88 atoms): 40 s on 16 vCPUs (Intel Xeon).", "r²SCAN+rVV10 relaxation of a slab, 5 runs (24 to 88 atoms): 22 to 211 s each on 16 vCPUs (AMD EPYC, Intel Xeon)."]}